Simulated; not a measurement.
{"formula": "MoTe2", "space_group": "P-6m2", "property": "point defect", "of": {"defect": "Sb on Te's site", "site": ["Te", "2h", "1/3", "2/3", 0.0815]}, "method": {"name": "HSE06 supercell at one k-point, with the atoms held where r²SCAN+rVV10 left them after a search in PBEsol, and corrected for its size", "program": "VASP 6.6.1, with our DFT code for the band gap and the permittivities, and pydefect 0.10.1 for the correction", "known_error": "Only two deep acceptors' levels were checked, which were 0.06 and 0.13 eV deeper than measured."}, "notes": ["Charges from +1 to −1 were calculated, in a supercell of 81 atoms whose images lie 10.6 Å apart. There, at one mean-value k-point, away from Γ, VASP relaxed nine defect structures with PBEsol, and then, with r²SCAN+rVV10, the best at each charge that the defect held. A relaxation stops, often at its first step in the second functional, once it is predicted to gain under 4 meV more in the first or 8 meV in the second, and that gain is counted. One that runs out of steps may have up to 50 meV left. The size correction (after Kumagai and Oba) uses a static permittivity of 7.2 to 19.6 by axis. Of three sites it is on the one that is lowest at a charge of −1, by 0.07 and 0.13 eV in PBEsol. Its other charges were started only there, and on another site its levels may differ.", "Only the nearest neighbours are listed, so longer bonds may be left out.", "The remaining notes are on the crystal's structure and ground state.", "Without spin–orbit coupling, a narrow gap in r²SCAN+rVV10 of a compound of Sb, Te, Hg or Tl can be too wide as well as too narrow."], "caution": "Some of these results are doubtful; see the notes after them.", "values": {"host_band_gap_eV": 1.28, "stable_charges": [0, -1], "transition_levels": [{"charges": "0/-1", "above_valence_band_eV": null, "below_conduction_band_eV": null}]}, "structure": {"cell": {"a": 3.54, "c": 22.015}, "sites": [["Mo", "1a", 0, 0, 0], ["Mo", "2h", "1/3", "2/3", 0.3222], ["Te", "2g", 0, 0, 0.2406], ["Te", "2g", 0, 0, 0.4037], ["Te", "2h", "1/3", "2/3", 0.0815]], "relaxed_in": "r²SCAN+rVV10", "starting_structure": "a calculated one from the Alexandria database"}, "ground_state": {"method": "r²SCAN+rVV10", "program": "our DFT code", "energy_above_hull_meV_per_atom": 11, "magnetic_order": "none"}, "notes_on_the_results": {"notes": ["VASP then ran HSE06 on two of the defect's structures and on the perfect cell, with the atoms held. Those are the states that were stable in r²SCAN or might become so, and the hybrid hasn't tested any other charge. The valence-band top is the perfect cell's highest level, moved by r²SCAN's step from its k-point to the true top, and the gap of 1.3 eV is HSE06's by our DFT code. These values leave out spin–orbit coupling, which narrows the ground state's gap by 0.02 eV.", "A carrier is widely spread in the hybrid. In so small a cell its exchange with itself and the size correction then make its level too deep, so that isn't settled. In our tests such acceptors came out 0.15 to 0.35 eV deeper than measured.", "As the Fermi level rises through the gap, the defect's charge goes from 0 to −1. (0/−1) isn't settled, and came out 0.26 eV above the valence-band top and 1.01 eV below the conduction-band bottom. No positive state was found to be stable in the gap.", "Counting from the valence-band top, the study from r²SCAN+rVV10's energies, in the same gap, has (0/−1) at 0.13 eV.", "At a charge of −1, it has 3 Mo at 2.77 Å, where Te had 3 Mo at 2.72 Å. At a charge of 0, with one unpaired electron and 52% of the atoms' spin on four Mo and one Sb, it has 3 Mo at 2.72 Å, where Te had 3 Mo at 2.72 Å.", "At a charge of 0 a carrier has a wide orbital, which in so small a cell gains up to 0.06 eV too much by exchange with itself, so it may be bound that much less.", "The remaining notes are on the crystal's structure and ground state.", "The crystal lies 11 meV per atom above another structure of this formula, a measured one (COD 9009147) in space group P6_3/mmc."]}, "run_times": {"this_property": ["Our DFT code, r²SCAN single point, 2 runs (9 atoms): 6 s (49 k-points) and 12 s (242 k-points) on 4 vCPUs (AMD EPYC).", "Our DFT code, r²SCAN single point with band energies, 3 runs (9 atoms): from 11 s (128 k-points, bands at 4 k-points) to 22 s (162 k-points, bands at 75 k-points) on 4 vCPUs (AMD EPYC), summing to 47 s.", "Our DFT code, HSE06 single point with band energies (9 atoms, 128 k-points, bands at 3 k-points): 1.9 min on 16 vCPUs (AMD EPYC).", "Our DFT code, HSE06 single point (9 atoms, 128 k-points): 57 s on 16 vCPUs (AMD EPYC).", "Our DFT code, r²SCAN DFPT Γ-point phonons, permittivity and Born charges with their ground state (9 atoms, 162 k-points, further k-points of its own for the field's response): 67 s on 16 vCPUs (AMD EPYC).", "pydefect, finite-size charge corrections, 9 runs: 3 to 4 s each on 4 vCPUs, summing to 29 s.", "Its runs, timed or not, include those on the perfect crystal, and the semilocal search for the defect's structures."]}}